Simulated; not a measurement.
{"series": "Guests put into the same voids of amorphous Ta₃₆Si₁₄N₅₀, in which only the guest changes", "guest": "Na", "host": "amorphous Ta₃₆Si₁₄N₅₀", "what": "One extra Na atom, put in turn into each cell's roomiest void and the roomiest that lies 4.5 Å or more from that, and the lowest way that was found out of the place in which it comes to rest. That can be the site of a host atom, which it has pushed away. These are single hops, often uphill or with neighbours moving too, and not a path across the film.", "method": "Plane-wave PAW DFT in our DFT code, in neutral cells at the host's own lattice, with a Gaussian smearing of 0.1 eV and no vibrational terms. r²SCAN relaxed the atoms to about 0.025 eV/Å, and ran climbing-image elastic bands to 0.06, at the one k-point (¼, ¼, ¼) and without the program's default test that a top has only one unstable direction. Its energies are single points with a search for lower electronic states, on a shifted 2×2×2 mesh, with a smooth cutoff centred on 510 eV, and are extrapolated to no smearing. PBEsol and RPBE have the same structures, scaled to the host's volume in that functional, with no relaxation or search of their own, so a very low barrier can come out negative. They start from r²SCAN's state, or for a foreign guest from V to Ni afresh, with a moment on it.", "search": "The learned potential PET-MAD-S 1.6 let the guest fall, up to six times, to any lower state that it found within 2 Å or behind a barrier under 0.3 eV. It then pulled it in up to 16 directions until it rested in a well 2 Å or more away, and relaxed up to six of those paths. r²SCAN ran up to four of the lowest. From r²SCAN's start, another learned potential then made bands to up to 32 points around the guest, and r²SCAN ran up to three of the lowest. Where r²SCAN met a lower start, both searches proposed again from there, for up to six rounds in all. r²SCAN's lowest band from the last start that moves the guest 1.8 Å or more is given, with any that ends in a well preferred. In 1 of the voids a like guest's result pointed to a much lower path or site, so its path, or its whole structure with this guest in its place, was tried too, with more rounds from any lower start. ", "definitions": "The solution energy is the cell's with the guest, less the host's and that of an atom of the guest's element. Where the host relaxed to a lower state once the guest was taken out, that state is the reference (host_settled_by_eV). The barrier is the path's top over its start, and the top over the element is the sum of those two. Any settling of the glass along the path counts in its top and end. Where the guest's resting place includes the chief moves of a still lower state, which the same cell reached once a guest was taken out in another run, that one is the reference (host_settled_in_another_run_by_eV). An element's reference is its crystal, relaxed in each functional: body-centred cubic Na. A rate is (kT/h) exp(−barrier/kT), with that prefactor assumed, for a guest that is already at the start. It ignores the hop back, and so is no rate of diffusion. Neighbours lie within 0.45 Å of the sum of the two covalent radii. Charges and volumes are Bader's, and are null where the program warned of unstable basins at or beside the guest, and for Be, whose charges proved erratic. Moments are Hirshfeld's, and in a host that is otherwise no magnet a small one on the cell alone may be an artefact. atoms_near lists those within 3.6 Å of the guest, by their x, y and z from it in Å. band is at the one k-point, and gives each image's distance of the guest from its start in Å, and its energy in eV. Of the other bands, an unfinished one was usually stopped as too high, so its top is no saddle, and one to no well ends under 0.05 eV below its top. band's_warnings are the program's own codes. estimated_change_at_a_relaxed_volume_eV comes from the pressures and the bulk modulus, and isn't included in any value.", "lab_check": "This missed its check. It rests on three loose measurements of Cu's activation energy, with a mark of 25% on average. The last probably includes the energy of solution, and our mean top over the element is 58% under it. We found no value that we could use for amorphous Ta–N, Ta–Si–N, Ti–Si–N, W–N or a carbide. In 32 scored cases in metallic glasses the same barrier was on average 53% off, and too low in all. So these single hops' barriers and rates shouldn't be taken for those of long-range diffusion. No solution energy was checked.", "known_errors": "Sites differ, so in nitrides and carbides a case's mean solution energy has a standard error of about 0.24 eV (34% of its typical size), and its mean barrier one of 0.23 eV (18%). In other hosts those are 0.16 eV (26%) and 0.18 eV (16%). A missed path leaves a barrier too high, and a missed site leaves a solution energy too high and usually its barrier too low. A settling of the glass that no run exposed counts as binding, and leaves a solution energy too low. The later rounds of the search lowered the first round's top by over 0.1 eV in 161 of 791 voids. In 5% of hops the motion across the top is chiefly the host's, so the barrier of the guest's own step may differ. In 15 cases, a search twice as hard from another seed moved 90 solution energies by a mean of 0.24 eV (31% of their mean size): 22 down and 14 up by over 0.1 eV, and at worst by 2.0. It moved 88 barriers by a mean of 0.29 eV (22% of their mean size): 22 down and 24 up by over 0.1 eV, and at worst by 2.5. It moved those 15 cases' mean barriers by a mean of 0.16 eV (12% of their mean size). Going from the one k-point to the mesh moved 1309 barriers of voids and vacancies by a mean of 0.05 eV (5% of their mean size), and a 3×3×3 mesh then moved 16 voids' barriers by a mean of 0.02 eV (1% of their mean size). VASP's r²SCAN, on the same structures, differed from 23 barriers by a mean of 0.005 eV (0.5% of their mean size). The test of a top's order left 13 voids' barriers unchanged, 12 of them in metallic glasses. Three more, in trial cells of nitrides, gave no comparison, as the repeat found a lower start. No larger cell was tried.", "the_host": {"cells": "3 periodic cells with no surface, chosen from four or five for a low energy and no strong Bragg peak, though so small a cell can be partly ordered or demixed. Learned potentials quenched them from the melt (NEP89, under 1 GPa, at about 500 K/ps; PET-MAD-S 1.6 at about 200 K/ps), with springs to keep hot anions from pairing. The learned PET-MAD-S 1.6 annealed each briefly and kept whichever of 320 or more local disturbances, swaps of unlike atoms among them, lowered it, and r²SCAN relaxed it to about zero stress. Such a glass can still settle further, and a deposited film can be more porous, less pure or crystalline.", "atoms_in_a_cell": {"N": 56, "Si": 16, "Ta": 40}, "in_r²SCAN_without_spin": {"density_g_cm3": 10.23, "one_cell's_rough_bulk_modulus_GPa": 190, "states_at_the_Fermi_level_per_eV_and_atom": 0.2}}, "over_the_voids": {"solution_energy_eV": {"count": 6, "mean": {"PBEsol": -0.2, "RPBE": 0.18}, "r²SCAN's_range": [-0.62, 0.36], "r²SCAN's_standard_error": 0.15, "methods'_agreement_beyond_0.05_eV": {"on_each_member's_sign": {"agree": 2, "disagree": 2, "too_close_to_tell": 2}, "on_each_pair's_order": {"agree": 13, "disagree": 0, "too_close_to_tell": 2}}}, "barrier_eV": {"count": 6, "mean": {"r²SCAN": 2.07, "PBEsol": 1.92, "RPBE": 1.85}, "r²SCAN's_range": [0.76, 3.43], "r²SCAN's_standard_error": 0.38, "methods'_agreement_beyond_0.05_eV": {"on_each_member's_sign": {"agree": 6, "disagree": 0}, "on_each_pair's_order": {"agree": 14, "disagree": 1}}}, "top_over_the_element_eV": {"count": 6, "mean": {"r²SCAN": 1.9, "PBEsol": 1.71, "RPBE": 2.03}, "r²SCAN's_range": [0.14, 3.02], "r²SCAN's_standard_error": 0.4, "methods'_agreement_beyond_0.05_eV": {"on_each_member's_sign": {"agree": 6, "disagree": 0}, "on_each_pair's_order": {"agree": 13, "disagree": 1, "too_close_to_tell": 1}}}}, "voids": [{"cell": 1, "solution_energy_eV": {"r²SCAN": -0.62, "PBEsol": -0.67, "RPBE": -0.27}, "barrier_eV": {"r²SCAN": 0.76, "PBEsol": 0.85, "RPBE": 0.73}, "top_over_the_element_eV": {"r²SCAN": 0.14, "PBEsol": 0.18, "RPBE": 0.46}, "end_over_start_eV": {"r²SCAN": 0.68, "PBEsol": 0.82, "RPBE": 0.68}, "log10_of_the_hop's_rate_per_s": {"100 °C": {"r²SCAN": 2.6, "PBEsol": 1.4, "RPBE": 3.0, "spread": 1.6}, "400 °C": {"r²SCAN": 7.5, "PBEsol": 6.8, "RPBE": 7.7, "spread": 0.9}}, "in_r²SCAN": {"start's_distance_from_the_void_Å": 0.7, "at_the_start": {"neighbours": {"N": {"count": 5, "shortest_Å": 2.22, "mean_Å": 2.52}, "Si": {"count": 3, "shortest_Å": 2.75, "mean_Å": 2.87}, "Ta": {"count": 6, "shortest_Å": 3.11, "mean_Å": 3.39}}, "charge_e": 0.84, "volume_Å³": 7.7, "moment_μB": 0.0}, "host_atoms_displaced_over_1_Å_at_the_start": {}, "rise_in_the_cell's_pressure_on_insertion_GPa": 0.79, "estimated_change_at_a_relaxed_volume_eV": {"solution_energy": -0.04, "barrier": 0.02}, "at_the_top": {"neighbours": {"N": {"count": 4, "shortest_Å": 2.15, "mean_Å": 2.32}, "Si": {"count": 2, "shortest_Å": 2.71, "mean_Å": 2.93}, "Ta": {"count": 5, "shortest_Å": 2.7, "mean_Å": 3.11}}, "charge_e": 0.83, "volume_Å³": 7.4, "moment_μB": 0.0, "atoms_near": "N -0.46 -2.02 -0.57; N -2.11 0.03 0.60; N 1.57 1.54 -0.41; Ta 0.29 2.58 0.74; N 2.47 -0.85 0.72; Si -0.16 -1.54 -2.23; N 1.12 1.35 2.33; N 1.55 -1.42 -2.07; Ta -1.97 -1.96 1.07; N -0.89 -0.11 -2.86; Ta 2.79 -0.12 -1.07; Si 2.39 0.28 2.02; Ta 1.77 -2.84 -0.29; N -0.88 -1.52 2.91; N -1.22 2.24 2.28; N -1.24 3.25 -0.47; Ta -2.15 0.27 2.78; Si -3.50 0.52 -0.22"}, "moving_most_across_the_top": "the guest", "at_the_end": {"neighbours": {"N": {"count": 6, "shortest_Å": 2.2, "mean_Å": 2.43}, "Si": {"count": 2, "shortest_Å": 2.71, "mean_Å": 2.91}, "Ta": {"count": 5, "shortest_Å": 2.78, "mean_Å": 3.02}}, "charge_e": 0.83, "volume_Å³": 7.1, "moment_μB": 0.0}, "jump_Å": 3.54, "neighbours_left_behind": 13, "other_atoms_that_moved_over_1_Å": [], "band": [[0.0, 0.0], [0.1, 0.12], [0.1, 0.13], [0.3, 0.12], [0.5, 0.1], [0.9, 0.08], [1.7, 0.29], [2.3, 0.57], [2.9, 0.76], [3.5, 0.66]], "other_bands'_tops_eV": ["0.99", "1.95 (unfinished)", "3.66 (unfinished)", "1.92 (unfinished)"], "moved_with_spin": false, "rise_in_the_cell's_pressure_from_start_to_top_GPa": -0.28}}, {"cell": 1, "barrier_eV": {"PBEsol": 2.28, "RPBE": 2.24}, "end_over_start_eV": {"RPBE": 1.07}, "log10_of_the_hop's_rate_per_s": {"100 °C": {"r²SCAN": -18.9, "PBEsol": -17.9, "RPBE": -17.3, "spread": 1.6}, "400 °C": {"r²SCAN": -4.5, "PBEsol": -3.9, "RPBE": -3.6, "spread": 0.9}}, "host_settled_by_eV": {"r²SCAN": 0.18}, "in_r²SCAN": {"start's_distance_from_the_void_Å": 0.3, "at_the_start": {"neighbours": {"N": {"count": 5, "shortest_Å": 2.19, "mean_Å": 2.42}, "Si": {"count": 3, "shortest_Å": 2.78, "mean_Å": 3.04}, "Ta": {"count": 7, "shortest_Å": 2.8, "mean_Å": 3.25}}, "charge_e": 0.83, "volume_Å³": 7.2, "moment_μB": 0.0}, "host_atoms_displaced_over_1_Å_at_the_start": {}, "rise_in_the_cell's_pressure_on_insertion_GPa": 0.89, "estimated_change_at_a_relaxed_volume_eV": {"solution_energy": 0.02, "barrier": 0.0}, "at_the_top": {"neighbours": {"N": {"count": 5, "shortest_Å": 2.02, "mean_Å": 2.36}, "Si": {"count": 2, "shortest_Å": 2.5, "mean_Å": 2.52}, "Ta": {"count": 5, "shortest_Å": 2.53, "mean_Å": 3.01}}, "charge_e": 0.8, "volume_Å³": 6.8, "moment_μB": 0.0}, "moving_most_across_the_top": "the guest", "at_the_end": {"neighbours": {"N": {"count": 7, "shortest_Å": 2.27, "mean_Å": 2.45}, "Si": {"count": 3, "shortest_Å": 2.42, "mean_Å": 2.86}, "Ta": {"count": 5, "shortest_Å": 2.76, "mean_Å": 2.94}}, "charge_e": 0.81, "volume_Å³": 6.4, "moment_μB": 0.0}, "jump_Å": 3.6, "neighbours_left_behind": 11, "other_atoms_that_moved_over_1_Å": [], "band": [[0.0, 0.0], [0.4, 0.11], [1.0, 0.82], [1.6, 1.68], [2.2, 2.35], [2.7, 2.0], [3.2, 1.3], [3.6, 1.06]], "other_bands'_tops_eV": ["2.36", "2.87 (unfinished)", "2.87 (unfinished)", "3.07 (unfinished)", "3.19 (unfinished)"], "moved_with_spin": false, "rise_in_the_cell's_pressure_from_start_to_top_GPa": 0.64}}, {"cell": 2, "doubts": ["Some of these results are doubtful; see the notes after them."], "barrier_eV": {"r²SCAN": 3.43, "PBEsol": 3.02, "RPBE": 3.09}, "end_over_start_eV": {"r²SCAN": 2.36, "PBEsol": 1.96, "RPBE": 2.07}, "log10_of_the_hop's_rate_per_s": {"100 °C": {"r²SCAN": -33.5, "PBEsol": -28.0, "RPBE": -28.8, "spread": 5.5}, "400 °C": {"r²SCAN": -12.5, "PBEsol": -9.5, "RPBE": -10.0, "spread": 3.0}}, "host_settled_by_eV": {"r²SCAN": 0.87}, "in_r²SCAN": {"start's_distance_from_the_void_Å": 0.4, "at_the_start": {"neighbours": {"N": {"count": 6, "shortest_Å": 2.2, "mean_Å": 2.47}, "Si": {"count": 2, "shortest_Å": 2.7, "mean_Å": 2.91}, "Ta": {"count": 6, "shortest_Å": 2.94, "mean_Å": 3.21}}, "charge_e": null, "moment_μB": 0.0}, "host_atoms_displaced_over_1_Å_at_the_start": {"N": 1}, "rise_in_the_cell's_pressure_on_insertion_GPa": 0.17, "estimated_change_at_a_relaxed_volume_eV": {"solution_energy": -0.01, "barrier": -0.09}, "at_the_top": {"neighbours": {"N": {"count": 4, "shortest_Å": 2.29, "mean_Å": 2.39}, "Si": {"count": 5, "shortest_Å": 2.35, "mean_Å": 2.69}, "Ta": {"count": 1, "shortest_Å": 2.54, "mean_Å": 2.54}}, "charge_e": null, "moment_μB": 0.0, "atoms_near": "N 1.26 1.29 1.42; N -1.72 -1.52 0.34; Si -0.15 -2.26 0.64; N -1.96 1.14 -0.86; N 1.00 -1.57 1.70; Ta -0.45 2.47 -0.37; Si 2.17 -0.26 1.45; Si 0.94 1.16 -2.32; Si -2.60 -0.46 -0.86; Si 1.05 -2.43 -1.28; Si 2.84 1.39 -0.95; N -1.58 2.82 1.35; N 0.21 -2.18 -2.83"}, "moving_most_across_the_top": "the guest", "at_the_end": {"neighbours": {"N": {"count": 5, "shortest_Å": 2.28, "mean_Å": 2.42}, "Si": {"count": 3, "shortest_Å": 2.52, "mean_Å": 2.55}, "Ta": {"count": 6, "shortest_Å": 2.93, "mean_Å": 3.18}}, "charge_e": null, "moment_μB": 0.0}, "jump_Å": 4.74, "neighbours_left_behind": 12, "other_atoms_that_moved_over_1_Å": ["Si 1.4"], "band": [[0.0, 0.0], [0.1, 0.06], [0.1, 0.53], [0.2, 0.73], [0.5, 1.18], [1.5, 2.82], [2.3, 3.35], [3.0, 3.26], [3.6, 2.9], [4.1, 2.54], [4.7, 2.25]], "other_bands'_tops_eV": ["3.40", "3.40", "3.81 (unfinished)", "4.18 (unfinished)"], "moved_with_spin": false, "rise_in_the_cell's_pressure_from_start_to_top_GPa": 1.1}, "notes_on_the_results": {"doubts": ["The host settled by 0.9 eV around this guest, so its cell is no longer quite the one that other guests met."]}}, {"cell": 2, "solution_energy_eV": {"r²SCAN": -0.23, "PBEsol": -0.02, "RPBE": 0.2}, "barrier_eV": {"r²SCAN": 2.54, "PBEsol": 2.27, "RPBE": 2.03}, "top_over_the_element_eV": {"r²SCAN": 2.32, "PBEsol": 2.25, "RPBE": 2.23}, "end_over_start_eV": {"r²SCAN": 2.17, "PBEsol": 1.98, "RPBE": 1.71}, "log10_of_the_hop's_rate_per_s": {"100 °C": {"r²SCAN": -21.4, "PBEsol": -17.8, "RPBE": -14.5, "spread": 6.9}, "400 °C": {"r²SCAN": -5.9, "PBEsol": -3.9, "RPBE": -2.0, "spread": 3.9}}, "host_settled_in_another_run_by_eV": {"r²SCAN": 1.14}, "in_r²SCAN": {"start's_distance_from_the_void_Å": 0.3, "at_the_start": {"neighbours": {"N": {"count": 6, "shortest_Å": 2.28, "mean_Å": 2.42}, "Si": {"count": 3, "shortest_Å": 2.84, "mean_Å": 3.04}, "Ta": {"count": 7, "shortest_Å": 2.87, "mean_Å": 3.18}}, "charge_e": 0.83, "volume_Å³": 7.0, "moment_μB": 0.0}, "host_atoms_displaced_over_1_Å_at_the_start": {"N": 2}, "rise_in_the_cell's_pressure_on_insertion_GPa": 1.36, "estimated_change_at_a_relaxed_volume_eV": {"solution_energy": -0.02, "barrier": -0.08}, "at_the_top": {"neighbours": {"N": {"count": 5, "shortest_Å": 2.16, "mean_Å": 2.46}, "Si": {"count": 3, "shortest_Å": 2.66, "mean_Å": 2.79}, "Ta": {"count": 3, "shortest_Å": 2.85, "mean_Å": 3.13}}, "charge_e": 0.85, "volume_Å³": 7.8, "moment_μB": 0.0}, "moving_most_across_the_top": "the guest", "at_the_end": {"neighbours": {"N": {"count": 6, "shortest_Å": 2.17, "mean_Å": 2.39}, "Si": {"count": 4, "shortest_Å": 2.8, "mean_Å": 2.91}, "Ta": {"count": 7, "shortest_Å": 2.89, "mean_Å": 3.41}}, "charge_e": 0.83, "volume_Å³": 7.0, "moment_μB": 0.0}, "jump_Å": 2.56, "neighbours_left_behind": 9, "other_atoms_that_moved_over_1_Å": ["Ta 2.4"], "band": [[0.0, 0.0], [0.1, 0.28], [0.1, 1.22], [0.2, 1.98], [0.3, 2.34], [0.3, 2.41], [0.6, 2.45], [1.3, 2.61], [2.0, 2.45], [2.6, 2.28]], "other_bands'_tops_eV": ["4.65", "4.65", "5.37", "4.87 (to no well)", "5.30 (unfinished)", "5.55 (unfinished)"], "proposed_paths_that_gave_no_band": 2, "moved_with_spin": false, "rise_in_the_cell's_pressure_from_start_to_top_GPa": 1.13}}, {"cell": 3, "solution_energy_eV": {"r²SCAN": 0.36, "PBEsol": 0.29, "RPBE": 0.65}, "barrier_eV": {"r²SCAN": 1.97, "PBEsol": 2.01, "RPBE": 1.83}, "top_over_the_element_eV": {"r²SCAN": 2.33, "PBEsol": 2.3, "RPBE": 2.48}, "end_over_start_eV": {"r²SCAN": 0.61, "PBEsol": 0.74, "RPBE": 0.59}, "log10_of_the_hop's_rate_per_s": {"100 °C": {"r²SCAN": -13.8, "PBEsol": -14.3, "RPBE": -11.9, "spread": 2.4}, "400 °C": {"r²SCAN": -1.6, "PBEsol": -1.9, "RPBE": -0.6, "spread": 1.3}}, "in_r²SCAN": {"start's_distance_from_the_void_Å": 0.1, "at_the_start": {"neighbours": {"N": {"count": 5, "shortest_Å": 2.28, "mean_Å": 2.49}, "Si": {"count": 2, "shortest_Å": 2.61, "mean_Å": 2.7}, "Ta": {"count": 5, "shortest_Å": 2.87, "mean_Å": 3.06}}, "charge_e": 0.81, "volume_Å³": 7.0, "moment_μB": 0.0}, "host_atoms_displaced_over_1_Å_at_the_start": {}, "rise_in_the_cell's_pressure_on_insertion_GPa": 0.86, "estimated_change_at_a_relaxed_volume_eV": {"solution_energy": -0.02, "barrier": -0.08}, "at_the_top": {"neighbours": {"N": {"count": 3, "shortest_Å": 2.0, "mean_Å": 2.27}, "Si": {"count": 4, "shortest_Å": 2.66, "mean_Å": 2.86}, "Ta": {"count": 7, "shortest_Å": 2.41, "mean_Å": 3.24}}, "charge_e": 0.79, "volume_Å³": 6.7, "moment_μB": 0.0}, "moving_most_across_the_top": "the guest", "at_the_end": {"neighbours": {"N": {"count": 7, "shortest_Å": 2.21, "mean_Å": 2.49}, "Si": {"count": 3, "shortest_Å": 2.58, "mean_Å": 2.93}, "Ta": {"count": 7, "shortest_Å": 2.77, "mean_Å": 3.11}}, "charge_e": 0.81, "volume_Å³": 6.6, "moment_μB": 0.0}, "jump_Å": 4.65, "neighbours_left_behind": 10, "other_atoms_that_moved_over_1_Å": [], "band": [[0.0, 0.0], [0.4, 0.28], [1.0, 1.05], [1.8, 1.74], [2.5, 1.81], [2.9, 1.82], [3.4, 1.89], [4.0, 1.51], [4.5, 0.87], [4.6, 0.76], [4.7, 0.64]], "other_bands'_tops_eV": ["2.41", "2.41", "2.44 (unfinished)", "5.15 (unfinished)", "3.20 (unfinished)"], "moved_with_spin": false, "rise_in_the_cell's_pressure_from_start_to_top_GPa": 1.13}}, {"cell": 3, "doubts": ["Some of these results are doubtful; see the notes after them."], "barrier_eV": {"PBEsol": 1.05, "RPBE": 1.2}, "end_over_start_eV": {"PBEsol": 0.99, "RPBE": 1.19}, "log10_of_the_hop's_rate_per_s": {"100 °C": {"r²SCAN": -5.6, "PBEsol": -1.3, "RPBE": -3.3, "spread": 4.3}, "400 °C": {"r²SCAN": 2.9, "PBEsol": 5.3, "RPBE": 4.2, "spread": 2.4}}, "host_settled_by_eV": {"r²SCAN": 0.12}, "in_r²SCAN": {"start's_distance_from_the_void_Å": 0.8, "at_the_start": {"neighbours": {"N": {"count": 5, "shortest_Å": 2.21, "mean_Å": 2.41}, "Si": {"count": 3, "shortest_Å": 2.65, "mean_Å": 2.87}, "Ta": {"count": 6, "shortest_Å": 2.72, "mean_Å": 3.28}}, "charge_e": 0.82, "volume_Å³": 7.1, "moment_μB": 0.0}, "host_atoms_displaced_over_1_Å_at_the_start": {"N": 1}, "rise_in_the_cell's_pressure_on_insertion_GPa": 1.12, "estimated_change_at_a_relaxed_volume_eV": {"solution_energy": -0.07, "barrier": 0.06}, "at_the_top": {"neighbours": {"N": {"count": 5, "shortest_Å": 2.31, "mean_Å": 2.43}, "Si": {"count": 3, "shortest_Å": 2.74, "mean_Å": 2.87}, "Ta": {"count": 4, "shortest_Å": 2.71, "mean_Å": 2.94}}, "charge_e": 0.81, "volume_Å³": 7.2, "moment_μB": 0.0}, "moving_most_across_the_top": "N, 4.1 Å from the guest", "at_the_end": {"neighbours": {"N": {"count": 6, "shortest_Å": 2.29, "mean_Å": 2.54}, "Si": {"count": 4, "shortest_Å": 2.6, "mean_Å": 2.86}, "Ta": {"count": 6, "shortest_Å": 2.7, "mean_Å": 3.21}}, "charge_e": 0.81, "volume_Å³": 7.0, "moment_μB": 0.0}, "jump_Å": 1.94, "neighbours_left_behind": 4, "other_atoms_that_moved_over_1_Å": ["N 1.7"], "band": [[0.0, 0.0], [0.5, 0.03], [0.7, 0.66], [0.8, 1.12], [0.8, 1.38], [0.8, 1.2], [1.1, 1.24], [1.6, 1.33], [1.9, 1.24]], "band's_warnings": ["neb_end_point"], "other_bands'_tops_eV": ["2.51", "3.24", "3.16 (unfinished)", "5.64 (unfinished)"], "moved_with_spin": false, "rise_in_the_cell's_pressure_from_start_to_top_GPa": -0.83}, "notes_on_the_results": {"doubts": ["The motion across the top is chiefly that of other atoms, so the barrier of the hopping atom's own step may differ."]}}], "run_times": ["a search for paths on the learned potential PET-MAD-S 1.6 (113 atoms): 3,107 s on 16 vCPUs (Intel Xeon).", "r²SCAN relaxations and elastic bands in our DFT code, for a guest in a void, 6 runs (113 atoms): 872 to 4,494 s each on 16 vCPUs (AMD EPYC, AMD EPYC 9755, Intel Xeon).", "searches for saddles and their ends with a learned potential, and not DFT, 8 runs (113 atoms): 32 to 90 s each on one shared H100.", "r²SCAN relaxations and elastic bands in our DFT code, for a guest in a void, 12 runs (113 atoms): 21 to 104 s each on one H100.", "searches for lower electronic states, and single points in r²SCAN, PBEsol and RPBE, in our DFT code, 11 runs (112 to 113 atoms): 37 to 154 s each on one H100.", "a search for paths on the learned potential PET-MAD-S 1.6, 2 runs (113 atoms): 2,111 to 2,405 s each on 4 vCPUs (AMD EPYC).", "r²SCAN relaxation of an element's crystal in our DFT code (1 atoms): 8 s on 8 vCPUs (AMD EPYC).", "PBEsol relaxation of an element's crystal in our DFT code (1 atoms): 6 s on 8 vCPUs (AMD EPYC).", "RPBE relaxation of an element's crystal in our DFT code (1 atoms): 7 s on 8 vCPUs (AMD EPYC).", "searches for lower electronic states, and single points in r²SCAN, PBEsol and RPBE, in our DFT code, 2 runs (112 atoms): 42 to 57 s each on one H200."]}